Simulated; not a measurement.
{"film": "amorphous In–Ga–Zn oxide (In:Ga:Zn = 3:1:2)", "defect": "one added H", "method": "Plane-wave PAW DFT in VASP 6.6.1, with the potentials In_d, Ga_d_GW, Zn, O and H, at 450 eV, in a periodic amorphous cell of about 72 metal atoms, made self-consistent at the one k-point (¼, ¼, ¼). Each run begins with a rough one in PBEsol, which in a charged cell gives a BRMIX warning, as it starts from neutral atoms. Every run is a single point at a structure that r²SCAN relaxed in our DFT code, in a cell that a learned potential had quenched. A defect's structure is a minimum from a search about one site. It needn't be the lowest there, nor its charge the stable one. The cell has one defect for about 100 O, and a uniform background cancels any charge. Its O are matched to the perfect film's by the least movement, which also names any vacant site, and a distance from the defect is from the nearest of that site and its H. The O K edge is the absorption of X-rays by one O's 1s electron, in the dipole approximation, as the mean of three polarisations. The cell is made self-consistent, without spin, with a whole 1s electron or half of one taken from that O and from the cell, in the meta-GGA r²SCAN or LAK. With that density held, the empty levels are found at four special k-points. A line's energy is its level, plus the cost in total energy of the whole hole in the same functional, plus one constant for each method, which puts crystalline ZnO's highest peak at 537.6 eV, the median of seven published spectra, which span 1.1 eV. Lines are Gaussians, 1 eV wide at half height, and there are no vibrations or excitations of a second electron. Everything is for 528 to 548 eV. The edge is where the cross-section first reaches 0.25 Mb, the mean energy is weighted by it, and a peak is a maximum that stands out by 3% of the highest. An initial-state shift is the depth of r²SCAN's 1s level with no hole, less the mean in the perfect cell. For that, the levels of the half of the atoms that lie furthest from the defect are aligned with the perfect cell's. The O is the hydroxyl's, or at a vacancy the one within 4 Å whose level the vacancy changes most, up or down. It's compared with the O at the same site of the perfect film. A film's spectrum would be the mean over all its O. The initial-state shifts aren't corrected for the charged defect's periodic images or background. In, Ga and Zn count as bonded to O within 2.65, 2.35 and 2.5 Å, and to H within 2.45, 2.2 and 2.25, and H to O within 1.3.", "film's_making": "The film is modelled by 7 cubic, periodic and stoichiometric cells of 168 atoms, with no surface and no hydrogen of their own. A learned potential cooled each from a melt, at 10 K/ps from 1,900 to 700 K, at no pressure. 1 more of this film's cells was dropped for beginning to crystallise. r²SCAN relaxed the cells to zero pressure, though a cube keeps a shear stress of about 1 GPa, and aged them: it put a vacancy (neutral, and +2) or a proton at each O, or a hydride beside each metal atom, relaxed, undid that and relaxed again, and kept any form that was over 0.04 eV lower with no O–O or metal–metal bond. A wider search can still find lower ones. A sputtered or ALD film isn't made so, and its structure may differ.", "known_errors": "At three sites in r²SCAN with a whole hole, a 3×3×3 mesh in place of the four k-points changed the cross-section by 1% on average, and moved the edge and peaks by at most 0.1 eV, though a faint peak can come or go. No larger cell was tried, and no second code has repeated a spectrum.", "lab_check": "Six measured peaks of crystalline β-Ga₂O₃, In₂O₃ and Mg(OH)₂ were compared with our nearest ones. On the scale that we had fixed beforehand, from the highest peaks of ZnO and MgO, r²SCAN's with a whole hole were 1.0 eV off on average, or 30% of the peaks' spacing, which misses our bar of 15%. That matched different peaks of MgO, so after seeing the spectra we set the scale here on ZnO alone. On it the miss is 0.5 eV (15%) with a whole hole in either functional, which is no fresh test. Half a hole does as well on the oxides, but gives no separate first peak in the hydroxide. The heights weren't checked, and we found no measured spectrum of a film like these or of a defect.", "series": "O K edges: added H atoms in amorphous In–Ga–Zn oxide (In:Ga:Zn = 3:1:2)", "cell": {"name": "cell 3, site 132", "atoms_with_no_defect": "In36 Ga12 Zn24 O96", "side_Å": 13.04, "film's_density_g/cm³": 6.19}, "charge": "+1", "hydrogen_is": "a hydroxyl", "atoms_within_4_Å_of_the_defect_or_described_below,_by_their_numbers_in_this_cell,_xyz_in_Å": "H 168: 0.00 0.00 0.00; O 81: -0.71 -0.05 -0.69; O 157: 1.16 0.20 1.19; Zn 54: -2.00 1.14 0.22; Zn 52: 1.04 -1.74 1.13; In 21: 0.86 0.09 -2.42; O 105: -0.49 2.72 0.38; In 9: 0.20 1.77 2.24; In 33: -1.41 -2.06 -1.58; O 132: 0.08 -2.96 -0.25; O 126: 2.60 -0.40 -1.44; O 115: -0.41 -2.08 2.47; O 89: -2.26 0.43 2.34; O 102: 0.12 1.96 -2.77; O 85: -0.42 -1.34 -3.18; In 0: 3.11 1.02 1.39; Zn 70: 0.11 3.32 -1.40; O 161: -2.73 -2.54 -0.07; O 129: 2.88 -2.30 0.76; Ga 43: -1.35 -0.81 3.43; Ga 37: 2.98 -2.20 -1.11; O 154: -3.91 0.26 -0.21", "O": "atom 81", "is": "a hydroxyl's O", "neighbours_(and_how_many_O_each_metal_has)": "Zn at 1.97 Å (5 O), In at 2.31 Å (5 O), In at 2.34 Å (5 O); H at 0.998 Å", "from_the_defect_Å": 1.0, "in_the_perfect_film": "Zn at 1.86 Å (3 O), In at 2.17 Å (5 O), In at 2.21 Å (5 O), Zn at 2.35 Å (5 O)", "moved_from_there_Å": 0.21, "initial-state_shift_in_r²SCAN_eV": 0.92, "of_which_the_change_from_the_perfect_film_eV": 1.04, "absorption_in_the_perfect_film": {"cross-section_in_Mb_at_every_0.5_eV_from_528_eV": {"r²SCAN, whole hole": "0.00 0.00 0.00 0.00 0.01 0.03 0.09 0.24 0.48 0.76 1.04 1.13 0.95 0.74 0.64 0.58 0.57 0.65 0.65 0.63 0.70 0.70 0.62 0.58 0.56 0.53 0.51 0.49 0.44 0.39 0.35 0.29 0.26 0.29 0.32 0.31 0.30 0.34 0.39 0.41 0.41", "r²SCAN, half a hole": "0.00 0.00 0.00 0.01 0.02 0.06 0.15 0.29 0.45 0.67 0.96 1.16 1.10 0.96 0.78 0.68 0.71 0.75 0.73 0.79 0.90 0.81 0.74 0.75 0.71 0.70 0.68 0.61 0.55 0.49 0.40 0.33 0.33 0.36 0.36 0.34 0.36 0.40 0.42 0.44 0.45", "LAK, whole hole": "0.00 0.00 0.00 0.00 0.01 0.04 0.12 0.29 0.55 0.82 1.06 1.06 0.85 0.69 0.62 0.56 0.57 0.63 0.61 0.60 0.66 0.66 0.59 0.56 0.54 0.51 0.49 0.47 0.42 0.38 0.33 0.27 0.25 0.29 0.33 0.32 0.32 0.36 0.39 0.41 0.39"}, "peaks_in_eV_(and_Mb)": {"r²SCAN, whole hole": "533.4 (1.14), 536.7 (0.67), 538.3 (0.72)", "r²SCAN, half a hole": "533.6 (1.16), 538.0 (0.90)", "LAK, whole hole": "533.2 (1.10), 536.6 (0.64), 538.2 (0.67)"}, "edge_eV": {"r²SCAN, whole hole": 531.53, "r²SCAN, half a hole": 531.37, "LAK, whole hole": 531.4}, "mean_energy_eV": {"r²SCAN, whole hole": 538.26, "r²SCAN, half a hole": 538.41, "LAK, whole hole": 538.22}}, "absorption_with_the_defect": {"cross-section_in_Mb_at_every_0.5_eV_from_528_eV": {"r²SCAN, whole hole": "0.00 0.00 0.00 0.00 0.00 0.00 0.00 0.00 0.02 0.06 0.19 0.40 0.60 0.77 0.85 0.84 0.79 0.85 0.97 0.86 0.79 0.89 1.08 1.20 1.10 0.90 0.77 0.66 0.58 0.53 0.45 0.38 0.36 0.34 0.30 0.29 0.32 0.33 0.30 0.27 0.30", "r²SCAN, half a hole": "0.00 0.00 0.00 0.00 0.00 0.00 0.00 0.01 0.04 0.11 0.23 0.36 0.51 0.65 0.75 0.75 0.75 0.82 0.86 0.79 0.71 0.70 0.85 1.08 1.08 1.11 1.25 1.23 1.09 0.88 0.69 0.58 0.52 0.44 0.38 0.40 0.43 0.38 0.34 0.34 0.35", "LAK, whole hole": "0.00 0.00 0.00 0.00 0.00 0.00 0.00 0.00 0.02 0.06 0.18 0.39 0.60 0.78 0.86 0.81 0.77 0.85 0.98 0.89 0.77 0.86 1.06 1.17 1.09 0.90 0.75 0.64 0.57 0.52 0.45 0.38 0.35 0.33 0.30 0.28 0.31 0.34 0.31 0.28 0.30"}, "peaks_in_eV_(and_Mb)": {"r²SCAN, whole hole": "535.1 (0.86), 537.0 (0.97), 539.5 (1.20), 546.3 (0.33)", "r²SCAN, half a hole": "536.9 (0.86), 539.7 (1.11), 541.2 (1.26), 545.9 (0.43)", "LAK, whole hole": "535.0 (0.86), 537.0 (0.98), 539.5 (1.17), 546.4 (0.34)"}, "edge_eV": {"r²SCAN, whole hole": 533.16, "r²SCAN, half a hole": 533.08, "LAK, whole hole": 533.19}, "mean_energy_eV": {"r²SCAN, whole hole": 539.3, "r²SCAN, half a hole": 539.93, "LAK, whole hole": 539.31}}, "change_from_the_perfect_film_eV": {"edge": {"r²SCAN, whole hole": 1.63, "r²SCAN, half a hole": 1.71, "LAK, whole hole": 1.79}, "mean energy": {"r²SCAN, whole hole": 1.04, "r²SCAN, half a hole": 1.52, "LAK, whole hole": 1.09}}, "run_times": ["r²SCAN ground state, with core levels and field gradients, in VASP, 2 runs (168 to 169 atoms): 530 to 759 s each on 16 vCPUs (AMD EPYC, Intel Xeon).", "r²SCAN single point with a core hole, and its absorption at that density, in VASP, 2 runs (168 to 169 atoms): 2,110 to 2,505 s each on 16 vCPUs (AMD EPYC).", "r²SCAN single point with half a core hole, and its absorption at that density, in VASP, 2 runs (168 to 169 atoms): 1,493 to 2,483 s each on 16 vCPUs (Intel Xeon).", "LAK single point with a core hole, and its absorption at that density, in VASP, 2 runs (168 to 169 atoms): 2,234 to 3,657 s each on 16 vCPUs (AMD EPYC, Intel Xeon).", "LAK ground state, with core levels and field gradients, in VASP, 2 runs (168 to 169 atoms): 843 to 984 s each on 16 vCPUs (Intel Xeon)."]}